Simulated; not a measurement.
{"formula": "Zn2SnO4", "space_group": "P4_122", "property": "point defect", "of": {"defect": "Co on Sn's site"}, "method": {"name": "r²SCAN supercell at one k-point, searched from several starting structures in PBEsol, corrected for its size, and set against HSE06's band edges", "program": "VASP 6.6.1, with our DFT code for the band edges and the permittivity, and pydefect 0.10.1 for the correction", "known_error": "Twenty-nine levels of Ti to Cu, nearly all in tetrahedral semiconductors, were 0.2 eV from measured ones on average, but both in gaps of over 3.5 eV were 0.8 too high; formation energies were 0.5 eV off for Schottky and Frenkel pairs, nearly all in halides, and a like calculation of neutral oxygen vacancies was 0.8 eV off."}, "notes": ["Only the nearest neighbours are listed, so longer bonds may be left out.", "The remaining notes are on the crystal's structure and ground state.", "The gap of an oxide of Zn, Cd, In or tetravalent Sn in r²SCAN is often half the real one."], "caution": "Some of these results are doubtful; see the notes after them.", "values": {"stable_charges": null, "transition_levels": null, "formation_energy_with_fermi_level_at_valence_band_top_eV": null, "formation_energy_with_fermi_level_in_mid_gap_eV": null}, "structure": {"cell": {"a": 6.133, "c": 8.615}, "sites": [["Zn", "4a", 0, 0.2249, 0], ["Zn", "4c", 0.2538, 0.2538, 0.375], ["Sn", "4b", 0.5, 0.234, 0], ["O", "8d", 0.0102, 0.2554, 0.7561], ["O", "8d", 0.2574, 0.4776, 0.9901]], "relaxed_in": "r²SCAN", "starting_structure": "a calculated one from the Alexandria database"}, "ground_state": {"method": "r²SCAN", "program": "our DFT code", "energy_above_hull_meV_per_atom": 8, "magnetic_order": "none"}, "notes_on_the_results": {"notes": ["Charges from +3 to −3 were calculated, in a supercell of 112 atoms whose images lie 12.2 Å apart. There, at one mean-value k-point, away from Γ, VASP relaxed 50 defect structures with PBEsol, and then, with r²SCAN, the best at each charge that the defect held. A relaxation stops, often at its first step in the second functional, once it is predicted to gain under 4 meV more in the first or 8 meV in the second, and that gain is counted. One that runs out of steps may have up to 50 meV left. The size correction (after Kumagai and Oba) uses a static permittivity of 11.0.", "The band edges are HSE06's, by our DFT code, 3.3 eV apart. Aligned by the mean electrostatic potential, HSE06's valence-band top lies 0.96 eV below r²SCAN's, and its conduction-band bottom 0.29 eV above r²SCAN's, whose gap is 2.01 eV with the supercell's settings. These values leave out spin–orbit coupling, which hardly changes the ground state's gap. Unless it is said below, a deep level stays put while those edges move, so its depth changes by that edge's shift.", "The defect's levels aren't settled, since at a charge of −3 a run didn't finish or didn't settle.", "The study goes on without counting those runs of the defect, so none of the numbers below is settled. That leaves no calculated state at a charge of −3, though one there may be stable. It may lie far lower, so any formation energy below may be far too high, and any charge beyond those that were calculated is a guess. As the Fermi level rises through the gap, the defect's charge goes from +3 to +1, then 0, then −1. (+3/+1) isn't settled: at a charge of +2, no state was found that holds its electron, but with a calculated band mass of 0.25 free-electron masses that would be bound too tightly for a hydrogen-like model. Whatever that state's energy, the charges +3 and +1 cross 0.01 eV above the valence-band top and 3.25 eV below the conduction-band bottom. The charge of +1 may not be stable at all, since the state at a charge of +2 may lie lower. (+1/0) lies 0.93 eV above the valence-band top and 2.33 eV below the conduction-band bottom. (0/−1) lies 2.01 eV above the valence-band top and 1.25 eV below the conduction-band bottom.", "At a charge of −1, it has 6 O at 1.93 to 1.98 Å, where Sn had 6 O at 2.03 to 2.11 Å. At a charge of 0, with one unpaired electron and 79% of the atoms' spin on one Co, it has 6 O at 1.87 to 1.95 Å, where Sn had 6 O at 2.03 to 2.11 Å. At a charge of +1, with two unpaired electrons and 61% of the atoms' spin on one Co, it has 6 O at 1.84 to 1.95 Å, where Sn had 6 O at 2.03 to 2.11 Å. At a charge of +3, it has 6 O at 1.85 to 1.93 Å, where Sn had 6 O at 2.03 to 2.11 Å, and 2 O atoms have moved 0.8 Å off their sites.", "Formation energy, not settled: 1.22 eV with the Fermi level in mid-gap (0.27 eV at the valence-band top and −0.03 eV at the conduction-band bottom), under the conditions of growth that favour the defect most, with chemical potentials, counted from the elements at 0 K, of −1.96 eV for Co and −3.41 eV for Sn, in equilibrium with O₂ gas at 1000 K and 1 bar, solid ZnO from the Materials Project and solid ZnCo₂O₄ from the Materials Project. Where the energy is below zero, the defect would form until it had moved the Fermi level. These energies put the crystal 8 meV per atom above its competing phases of other formulas, which is within the functional's error, so it is taken as level with them, which narrows the chemical potentials' range or fixes them.", "At a charge of −1 the defect can capture a hole from the valence-band top, which frees 2.01 eV. Its luminescence isn't settled, since its levels aren't, so these numbers are only for information. The atoms then move, by 1.2 amu^½ Å in mass-weighted distance, and give 0.56 eV to phonons, so the emission peaks at 1.45 eV. Of that relaxation, 0.28 eV is the correction for the cell's size, mostly for the ions' polarisation beyond it. The motion and its forces are only those within the cell. By the forces that set off that motion, the phonons' mean energy is 60 meV, and so the Huang–Rhys factor is 9.3. That makes the band 0.43 eV wide at half its height in the cold, and 0.47 eV at 300 K. The two states' parabolas cross 0.94 eV up, which is the classical barrier to capture without light. Any error in HSE06's gap passes into these energies.", "At a charge of −3 at least one starting structure didn't settle, or rearranged the whole cell, and is left out. Where Co has a partly filled d or f shell, its levels are less sure, since r²SCAN misplaces such a shell.", "These further numbers aren't settled. A state at a charge of +2 isn't counted, since some of the charge is in a band. If it is counted, then by r²SCAN's own states, at +3, +2, +1, 0, −1 and −2, the metastable (+3/+2) lies 0.35 eV above the valence-band top. A carrier in a wide orbital is counted from its band edge there, and moves with it from r²SCAN to HSE06. The energy of so spread a hole depends on the cell. At its one k-point, the perfect crystal's highest filled level lies 0.05 eV below the valence-band top."]}, "run_times": {"this_property": ["Our DFT code, HSE06 single point with band energies (28 atoms, 32 k-points, bands at 2 k-points): 2.3 min on 16 vCPUs (AMD EPYC).", "Our DFT code, r²SCAN single point with band energies (28 atoms, 64 k-points, bands at 4 k-points): 20 s on 4 vCPUs (AMD EPYC).", "Our DFT code, r²SCAN DFPT Γ-point phonons, permittivity and Born charges with their ground state (28 atoms, 54 k-points, further k-points of its own for the field's response): 2.7 min on 16 vCPUs (AMD EPYC).", "pydefect, finite-size charge corrections, 54 runs: 2 to 4 s each on 4 vCPUs, summing to 2.2 min.", "Its runs, timed or not, include those on the perfect crystal, and any on an element, but not those behind its hull of competing phases."]}}